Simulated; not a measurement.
{"formula": "CsLaIn2Cl6", "space_group": "R3", "property": "band gap", "method": {"name": "HSE06, without phonons or spin–orbit coupling, but for the values that name the coupling", "program": "dft"}, "notes": ["HSE06's band edges were sought on its k-mesh, at points where the ground state's bands lie at or near their edges, and where its own levels pointed to a narrower gap. So a place that symmetry doesn't fix is usually taken from those bands, and is only rough.", "Coordinates of k are in the reciprocal axes of the conventional cell."], "caution": "The crystal's structure or ground state is in some doubt; see the notes after the results.", "structure": {"cell": {"a": 8.15, "c": 17.803}, "sites": [["Cs", "3a", 0, 0, 0], ["La", "3a", 0, 0, 0.4604], ["In", "3a", 0, 0, 0.2333], ["In", "3a", 0, 0, 0.7529], ["Cl", "9b", -0.0002, 0.5999, 0.1957], ["Cl", "9b", 0.0368, 0.2673, 0.3507]], "relaxed_in": "r²SCAN+rVV10", "starting_structure": "a calculated one from the Alexandria database"}, "values": {"band_gap_eV": 4.26, "gap_type": "indirect", "valence_top_at": "near k = (0, 0, 0.83)", "conduction_bottom_at": "near k = (0.17, 0.4, 0.81)", "least_direct_gap_eV": 4.4, "least_direct_gap_at": "zone-boundary point k = (0, 0.5, 1)", "band_gap_with_spin_orbit_eV": 4.18}, "ground_state": {"method": "r²SCAN+rVV10", "program": "dft", "energy_above_hull_meV_per_atom": 109, "band_gap_eV": 3.51, "magnetic_order": "none"}, "notes_on_the_results": {"notes": ["The gap with spin–orbit coupling is HSE06's, less the 0.08 eV that the coupling takes from the gap in r²SCAN on this structure.", "The remaining notes are on the crystal's structure and ground state.", "The crystal's relaxation moved far from the starting structure."], "on_the_method": {"known_error": "In our tests on ten ionic halides to which it gave 4 to 6 eV, HSE06 was 1.1 to 2.6 eV narrower than the measured band gap."}}, "run_times": {"this_property": ["HSE06 single point with band energies (10 atoms, 3×3×3 k-mesh, bands at 5 k-points): 51 s on 16 vCPUs (Intel Xeon).", "r²SCAN single point, 2 runs (10 atoms): 6 s (3×3×3 k-mesh) and 43 s (5×5×5 k-mesh) on 4 vCPUs (Intel Xeon).", "r²SCAN single point with band energies, 2 runs (10 atoms, 3×3×3 k-mesh): 11 s (bands at 25 k-points) and 30 s (bands at 48 k-points) on 4 vCPUs (Intel Xeon).", "r²SCAN+SOC single point with band energies (10 atoms, 3×3×3 k-mesh, with a search for the band edges over many further k-points): 17 s on 16 vCPUs (AMD EPYC).", "Together these used 24 vCPU-minutes.", "Of these, the runs added for a study of the band edges with spin–orbit coupling (methods run: r²SCAN, r²SCAN+SOC) used 11 vCPU-minutes.", "A calculation may also rest on runs that weren't added for it."]}}